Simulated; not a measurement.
{"formula": "ErAu2", "space_group": "I4/mmm", "property": "relaxed structure and ground state", "method": {"name": "PBE", "program": "VASP 6.6.1", "in_general": "The crystal is relaxed with density functional theory in VASP, a plane-wave PAW code, using PBE, a GGA functional, with spin. DFT starts from a learned potential's guess (PET-MAD or PET-OMat) where that lies near the starting structure, and from the starting structure too where the guess goes far. A few collinear magnetic orders are tried wherever a moment survives, and the relaxation keeps the starting symmetry unless such an order lowers it. All this is at 0 K, for perfectly ordered crystals, without zero-point energy, spin–orbit coupling, a Hubbard U or long-range dispersion forces. VASP gives the energies, forces and stresses, and our own optimiser moves the atoms and the cell, with the stress corrected for the finite cutoff.", "caveats": ["Holding 4f in the core can leave false steps in formation energy against La and Lu, which keep it in the valence. We haven't measured them in PBE. A frozen 4f shell overstates the lanthanides' contraction. In our r²SCAN tests against measured cells, insulators' volumes were typically 2% too large with Pr or Nd and 1 to 2% too small with Dy to Tm, against 0.5% too large with Y, La or Lu.", "Our PAW files hold the 4f electrons of Er in the core, as those of a trivalent ion, so its 4f moments and levels are left out unless a method treats that shell by name."]}, "notes": ["Er is calculated as trivalent, with its 4f electrons held in the core, so their moment and levels are left out.", "Holding 4f in the core can leave false steps in formation energy against La and Lu, which keep it in the valence. We haven't measured them in PBE. A frozen 4f shell overstates the lanthanides' contraction. In our r²SCAN tests against measured cells, insulators' volumes were typically 2% too large with Pr or Nd and 1 to 2% too small with Dy to Tm, against 0.5% too large with Y, La or Lu."], "values": {"volume_Å3_per_atom": 20.74, "density_g_per_cm3": 14.98, "formation_energy_eV_per_atom": -0.894, "band_gap_eV": 0.0, "magnetic_order_without_4f_moments": "none"}, "structure": {"cell": {"a": 3.716, "c": 9.012}, "sites": [["Er", "2a", 0, 0, 0], ["Au", "4e", 0, 0, 0.3356]], "relaxed_in": "PBE", "starting_structure": "a measured one from the Crystallography Open Database", "before_relaxation": {"space_group": "I4/mmm", "cell": {"a": 3.662, "c": 8.92}, "sites": [["Er", "2a", 0, 0, 0], ["Au", "4e", 0, 0, 0.333]]}}, "measured": ["Measured at an unlisted temperature: a = 3.662 Å and c = 8.920 Å (Atoji, The Journal of Chemical Physics, 1972; COD 1510393). The relaxed volume is 4.0% larger. In the measured cell, the relaxed fractional coordinates put every atom within 0.03 Å of its measured place."], "notes_on_the_results": {"notes": ["Relaxed ErAu₂: space group I4/mmm, 3 atoms in the primitive cell, 20.74 Å³ per atom, 14.98 g/cm³", "Neighbours: Er has 10 Au at 3.02 Å. Au has 5 Au (1 at 2.96 and 4 at 3.05 Å) and 5 Er at 3.02 Å. The shortest Er–Er distance is 3.72 Å.", "Formation energy: −0.894 eV per atom, from hcp Er (space group P6_3/mmc) and fcc Au (space group Fm-3m).", "Magnetism: no moments. No lower state came from starting with parallel spins. Er's 4f moment is left out, since its 4f electrons are held in the core.", "Band gap (PBE): none, so it is a metal. The density of states at the Fermi level, averaged over about 0.1 eV, is 0.35 per eV per atom."]}, "run_times": {"this_calculation": ["VASP, PBE single point, 3 runs (3 atoms, light settings): from 12 s (400 k-points) to 15 s (400 k-points, spin-polarised) on 16 vCPUs, summing to 40 s.", "The learned potential PET-OMat, finite-difference Hessian to precondition DFT's relaxation, 2 runs (3 atoms): 9 to 11 s each on 4 vCPUs (Intel Xeon).", "VASP, PBE relaxation, 2 runs (3 atoms, 2 steps): 26 s (400 k-points) and 41 s (1,728 k-points) on 16 vCPUs (Intel Xeon).", "VASP, PBE single point with band energies (3 atoms, 864 k-points, bands at 153 k-points): 24 s on 16 vCPUs (Intel Xeon).", "Together these used 36 vCPU-minutes."]}}